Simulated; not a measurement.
{"formula": "WS2", "space_group": "P-6m2", "property": "point defect", "of": {"defect": "N on S's site", "site": ["S", "2h", "1/3", "2/3", 0.0809]}, "method": {"name": "r²SCAN+rVV10 supercell at one k-point, searched from several starting structures in PBEsol, corrected for its size, and set against HSE06's band edges", "program": "VASP 6.6.1, with our DFT code for the band edges and the permittivity, and pydefect 0.10.1 for the correction", "known_error": "Twenty-four acceptors' levels were 0.26 eV from measured ones on average, and mostly too deep; formation energies were 0.5 eV off for Schottky and Frenkel pairs, nearly all in halides, and a like calculation of neutral oxygen vacancies was 0.8 eV off."}, "notes": ["N₂ is taken as no richer than at 1000 K and 1 bar, and all else is at 0 K.", "Only the nearest neighbours are listed, so longer bonds may be left out.", "The remaining notes are on the crystal's structure and ground state.", "The gap in r²SCAN+rVV10 is typically 20 to 30% too narrow, by our tests."], "caution": "Some of these results are doubtful; see the notes after them.", "structure": {"cell": {"a": 3.169, "c": 19.319}, "sites": [["W", "1a", 0, 0, 0], ["W", "2h", "1/3", "2/3", 0.3233], ["S", "2g", 0, 0, 0.2424], ["S", "2g", 0, 0, 0.4042], ["S", "2h", "1/3", "2/3", 0.0809]], "relaxed_in": "r²SCAN+rVV10", "starting_structure": "a calculated one from the Alexandria database"}, "values": {"host_band_gap_eV": 1.68, "stable_charges": [0, -1], "further_charges_may_be_stable": true, "transition_levels": [{"charges": "0/-1", "above_valence_band_eV": 0.28, "below_conduction_band_eV": 1.4}], "formation_energy_with_fermi_level_at_valence_band_top_eV": {"0": 1.47, "-1": 1.75}, "formation_energy_with_fermi_level_in_mid_gap_eV": 0.91, "growth_for_these_energies": {"favours_the_defect": "most", "chemical_potentials_from_elements_at_0_K_eV": {"N": -1.03, "S": -1.34}, "in_equilibrium_with": ["N₂ gas at 1000 K and 1 bar", "solid WN from OQMD"]}, "unpaired_electrons": {"0": 1, "-1": 0}}, "ground_state": {"method": "r²SCAN+rVV10", "program": "our DFT code", "energy_above_hull_meV_per_atom": 8, "magnetic_order": "none"}, "notes_on_the_results": {"notes": ["Charges from +1 to −1 were calculated, in a supercell of 81 atoms whose images lie 9.5 Å apart. There, at one mean-value k-point, away from Γ, VASP relaxed ten defect structures with PBEsol, and then, with r²SCAN+rVV10, the best at each charge that the defect held. A relaxation stops, often at its first step in the second functional, once it is predicted to gain under 4 meV more in the first or 8 meV in the second, and that gain is counted. One that runs out of steps may have up to 50 meV left. The size correction (after Kumagai and Oba) uses a static permittivity of 4.8 to 12.9 by axis. Of three sites it is on the one that is lowest at a charge of −1, by 0.07 and 0.09 eV in PBEsol. Its other charges were started only there, and on another site its levels may differ.", "Aligned by the mean electrostatic potential, HSE06's valence-band top lies 0.23 eV below r²SCAN+rVV10's, and its conduction-band bottom 0.21 eV above r²SCAN+rVV10's, whose gap is 1.24 eV with the supercell's settings. These values leave out spin–orbit coupling, which narrows the ground state's gap by 0.07 eV. Unless it is said below, a deep level stays put while those edges move, so its depth changes by that edge's shift.", "At a charge of 0 the hole has a wide orbital made of the band's own states, so that hole's energy is counted from the valence-band top, and moves with it from r²SCAN to HSE06.", "At a charge of −1, it has 3 W at 2.03 Å, where S had 3 W at 2.41 Å, and lies 0.5 Å off the site. At a charge of 0, with one unpaired electron and 52% of the atoms' spin on one N and three W, it has 3 W at 2.02 Å, where S had 3 W at 2.41 Å, and lies 0.5 Å off the site.", "The following capture's numbers are only for information, and aren't settled, since a carrier has a wide orbital, which so small a cell confines. At a charge of 0 the defect can capture an electron from the conduction-band bottom, which frees 1.40 eV. The atoms then move, by 0.6 amu^½ Å in mass-weighted distance, and give 0.03 eV to phonons, so the emission peaks at 1.37 eV. They relax too little within the cell for the phonons' energy to be told from noise, but by a classical estimate the band is 0.09 eV wide at half its height at 300 K. As it came, that energy is 51 meV, for a Huang–Rhys factor of 0.5, which is only for information. The two states' parabolas cross 18.0 eV up, which is the classical barrier to capture without light. Any error in HSE06's gap passes into these energies.", "These further numbers aren't settled. A state at a charge of +1 isn't counted, since a carrier is too loosely held for this method to be trusted on its energy. If it is counted, then by r²SCAN+rVV10's own states, at +1, 0 and −1, (+1/0) lies 0.01 eV above the valence-band top. A carrier in a wide orbital is counted from its band edge there, and moves with it from r²SCAN to HSE06. The energy of a hole in a wide orbital depends on the cell. At its one k-point, the perfect crystal's highest filled level lies 0.25 eV below the valence-band top. At a charge of 0 the search for a trapped hole found one that is bound by 0.44 eV, but only 13% of it lies on its leading atom. The distortion that traps the hole costs 0.04 eV, so that its light would peak at 1.20 eV.", "The remaining notes are on the crystal's structure and ground state.", "The crystal lies 8 meV per atom above another structure of this formula, a measured one (COD 9012191) in space group P6_3/mmc."]}, "run_times": {"this_property": ["Our DFT code, r²SCAN single point, 2 runs (9 atoms): 6 s (98 k-points) and 12 s (288 k-points) on 4 vCPUs (AMD EPYC).", "Our DFT code, r²SCAN single point with band energies, 3 runs (9 atoms, 98 k-points): from 6 s (bands at 8 k-points) to 14 s (bands at 67 k-points) on 4 vCPUs (AMD EPYC), summing to 29 s.", "Our DFT code, HSE06 single point with band energies (9 atoms, 162 k-points, bands at 2 k-points): 59 s on 16 vCPUs (Intel Xeon).", "Our DFT code, r²SCAN single point with band energies (9 atoms, 162 k-points, bands at 4 k-points): 9 s on 4 vCPUs (Intel Xeon).", "Our DFT code, r²SCAN DFPT Γ-point phonons, permittivity and Born charges with their ground state (9 atoms, 162 k-points, further k-points of its own for the field's response): 32 s on 16 vCPUs (Intel Xeon).", "pydefect, finite-size charge corrections, 17 runs: 2 to 4 s each on 4 vCPUs (Intel Xeon), summing to 44 s.", "Its runs, timed or not, include those on the perfect crystal, and any on an element, but not those behind its hull of competing phases."]}}